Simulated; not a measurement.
{"material": "Sc₃CoC₄ on AlGaN₂(000-1)", "family": "contacts to nitride semiconductors", "design": {"semiconductor": "AlGaN2", "face": "(000-1)", "contact": "Sc3CoC4"}, "name": "Sc₃CoC₄ on AlGaN₂(000-1)", "semiconductor": "AlGaN2", "semiconductor_face": "(000-1)", "contact": "Sc3CoC4", "contact_structure": "relaxed from COD 4109719", "contact_space_group": "Immm", "spin": "none, so any magnetic order is left out", "terminating_element": null, "segregated_element": null, "method": "Periodic cells of alternating semiconductor and contact, each with two interfaces and its own orientation of the contact, which takes the strain. The learned potential PET-MAD chose each cell's endings and arrangement. Our DFT code then relaxed all but the semiconductor's middle in r²SCAN (PAW, 480 eV). A barrier joins r²SCAN's Fermi level to the bulk's HSE06 band edges through the electrostatic potential in that middle, with spin–orbit coupling in the valence edge. It is the named face's, and the interface energy is the mean of that face's and the opposite one's. The interface energy is against the bulk semiconductor and the strained contact, whose strain energy is the learned potential's, at the chemical potentials given, which are in the middle of any range that is left free, and against the pure element for any added atoms. That with no reservoir has each cell at the potentials that favour it least, of those that the two crystals allow with the difference between the two mixed elements held as given. A relaxation has settled once its forces are under 0.12 eV/Å and the next step promises under 0.03 eV, or once they are under 0.35 eV/Å and two steps have gained under 0.03 eV.", "check_against_measurements": {"summary": "This method failed its comparison with measurements on such contacts. Against published electron barriers of 13 contacts on GaN and AlN, it was 1.16 eV off (root mean square), though studies of n-type and p-type layers differ by more than that among themselves. Within one study, the difference between two contacts was 1.00 eV off, which is worse than the 0.42 eV of predicting none. AlGaN₂, BN, most compounds and interface energies are unchecked. That comparison came before the search was made to favour stoichiometric faces, and a rerun of most of its cases was still worse than predicting none. The calculated gaps of GaN and AlN are 3.15 and 5.61 eV, against a measured 3.43 (Liu et al., MRS Proceedings) and 6.02 (Physical Review B 82, 075208, 2010). So these values are this method's, and aren't known to be a real contact's.", "properties": {}}, "notes": ["across this face the ordered alloy is a stack of pure planes, and each face is tried with only three of its four endings, so which parent compound's layer the contact meets, and a surplus of up to a plane, needn't be a preference", "on this polar face the barrier is rough, as the potential's slope in the semiconductor's middle is followed in a straight line to the face", "every interface is clean and at 0 K; the search lets the outer 3 to 4 Å of each crystal mix, which for a reactive metal can take up most or all of the contact, as that may be only 11 Å thick", "the search is short and can miss the lowest arrangement, and the barriers have no image lowering or band bending", "the k-mesh is shifted to leave out the zone's centre, so states at a band's very edge aren't sampled; a negative barrier means that the Fermi level lies in the band, and its size is rough", "VASP supplied the band edges' small steps from the k-mesh to the true extrema, and the spin–orbit shift", "the two mixed elements' chemical potentials differ as the energies of formation of AlN and GaN do, or as nearly as the contact allows", "in choosing the cells, any more or less N than a stoichiometric face has was priced at whichever end of the semiconductor's range of chemical potentials favours it least", "AlGaN₂ is an ordered crystal, which stands for the alloy with equal parts", "the search could add or remove outer atoms, so the element that meets the contact needn't be the one that usually ends this face"], "caution": "Some of these results are doubtful; see the notes after them.", "electron_barrier_eV": 2.2, "hole_barrier_eV": 1.99, "hse06_band_gap_eV": 4.18, "interface_energy_J_per_m2": -0.09, "interface_energy_with_no_reservoir_J_per_m2": 1.53, "values_are": "means over the cells", "cells_without_a_result": 0, "barrier_standard_error_eV": 0.27, "barrier_standard_error_is": "from the 0.27 eV by which such a contact's cells usually scatter", "chemical_potentials_against_the_elements_eV": {"Al": -2.6, "Ga": -0.65, "N": -0.65, "Sc": -0.54, "Co": -1.63, "C": -0.41}, "cells": [{"contact_face": "(001)", "contact_strains_percent": [2.9, -1.6], "area_angstrom2": 60.0, "formula": "C32Al26Co8Ga28N61Sc31", "electron_barrier_eV": 2.2, "hole_barrier_eV": 1.99, "interface_energy_J_per_m2": -0.09, "rough_electron_barrier_at_the_opposite_face_eV": 1.38, "k_mesh": [6, 2, 1], "largest_force_eV_per_angstrom": 0.133, "relaxation_settled": true, "thickest_mixed_layer_angstrom": 0.6, "contact_atoms": 71, "contact_atoms_over_3.6_angstrom_from_the_semiconductors": 41, "structure_from_the_learned_potential": {"lattice_angstrom": [[4.718, 2.724, 0.0], [-7.864, 8.172, 0.0], [-2.113, 2.501, 35.08]], "species": ["C", "C", "C", "C", "C", "C", "C", "C", "Sc", "Sc", "Sc", "Sc", "Sc", "Sc", "Sc", "Sc", "N", "N", "N", "N", "N", "Sc", "Ga", "Ga", "N", "N", "Ga", "N", "Ga", "N", "N", "Ga", "N", "N", "Ga", "Ga", "Al", "Al", "Al", "Al", "Al", "Al", "Al", "N", "N", "N", "N", "N", "N", "N", "Ga", "Ga", "Ga", "Ga", "Ga", "Ga", "Ga", "N", "N", "N", "N", "N", "N", "N", "Al", "Al", "Al", "Al", "Al", "Al", "Al", "N", "N", "N", "N", "N", "N", "N", "Ga", "Ga", "Ga", "Ga", "Ga", "Ga", "Ga", "N", "N", "N", "N", "N", "N", "N", "Al", "Al", "Al", "Al", "Al", "Al", "Al", "N", "N", "N", "N", "N", "N", "N", "Ga", "Ga", "Ga", "Ga", "Ga", "Ga", "Ga", "N", "N", "N", "N", "N", "N", "N", "Al", "Al", "Al", "Al", "Al", "Sc", "N", "Sc", "N", "N", "N", "N", "N", "N", "Sc", "Sc", "Sc", "Sc", "C", "C", "C", "C", "C", "C", "C", "C", "Co", "Co", "Co", "Co", "Sc", "Sc", "Sc", "Sc", "C", "C", "C", "C", "C", "C", "C", "C", "Sc", "Sc", "Sc", "Sc", "Sc", "Sc", "Sc", "Sc", "C", "C", "C", "C", "C", "C", "C", "C", "Co", "Co", "Co", "Co", "Sc", "Sc", "Sc", "Sc"], "cartesian_positions_angstrom": [[-1.98, 3.333, -12.805], [-0.443, 7.339, -12.656], [-7.254, 8.76, -12.784], [2.23, 4.687, -12.79], [-3.553, 8.746, -12.718], [-4.06, 7.353, -12.726], [-0.939, 5.967, -12.745], [1.196, 1.941, -12.795], [0.182, 3.871, -12.276], [-6.205, 6.849, -12.129], [3.262, 2.685, -12.04], [-3.143, 5.3, -11.81], [-3.774, 8.048, -10.534], [-2.03, 2.678, -10.585], [-0.471, 5.901, -10.529], [0.743, 1.379, -10.586], [-0.091, 3.666, -10.177], [-5.789, 8.057, -9.883], [3.5, 3.506, -10.089], [-3.466, 4.077, -9.948], [-2.132, 6.831, -9.818], [-5.868, 5.956, -9.428], [-0.01, 3.612, -8.183], [3.181, 3.582, -8.146], [1.575, 2.662, -7.501], [-1.622, 2.719, -7.483], [-3.218, 3.697, -8.044], [-0.049, 5.435, -7.415], [-1.679, 6.365, -7.92], [-3.085, 5.397, -7.143], [-1.533, 8.209, -7.244], [1.629, 0.74, -7.942], [4.706, 2.77, -7.252], [-4.675, 8.262, -7.079], [-3.26, 9.184, -8.04], [-4.613, 6.42, -7.046], [-4.723, 8.301, -5.221], [-3.047, 5.357, -5.255], [-1.63, 8.146, -5.321], [-1.573, 2.692, -5.506], [0.009, 5.414, -5.46], [-0.012, 0.039, -5.38], [1.556, 2.736, -5.492], [-6.322, 9.127, -4.805], [-4.695, 6.36, -4.891], [-3.12, 9.119, -4.774], [-3.14, 3.565, -4.834], [-1.538, 6.347, -4.808], [3.114, 3.629, -4.871], [-0.02, 3.615, -4.905], [-6.291, 9.08, -2.846], [-4.718, 6.356, -2.846], [-3.145, 9.08, -2.846], [-3.145, 3.632, -2.846], [-1.573, 6.356, -2.846], [3.145, 3.632, -2.846], [0.0, 3.632, -2.846], [-4.718, 8.172, -2.178], [-3.145, 5.448, -2.178], [-1.573, 8.172, -2.178], [-1.573, 2.724, -2.178], [0.0, 5.448, -2.178], [0.0, 0.0, -2.178], [1.573, 2.724, -2.178], [-4.718, 8.172, -0.286], [-3.145, 5.448, -0.286], [-1.573, 8.172, -0.286], [-1.573, 2.724, -0.286], [0.0, 5.448, -0.286], [0.0, 0.0, -0.286], [1.573, 2.724, -0.286], [-6.291, 9.08, 0.286], [-4.718, 6.356, 0.286], [-3.145, 9.08, 0.286], [-3.145, 3.632, 0.286], [-1.573, 6.356, 0.286], [3.145, 3.632, 0.286], [0.0, 3.632, 0.286], [-6.291, 9.08, 2.252], [-4.718, 6.356, 2.252], [-3.145, 9.08, 2.252], [-3.145, 3.632, 2.252], [-1.573, 6.356, 2.252], [3.145, 3.632, 2.252], [0.0, 3.632, 2.252], [-4.718, 8.172, 2.919], [-3.145, 5.448, 2.919], [-1.573, 8.172, 2.919], [-1.573, 2.724, 2.919], [0.0, 5.448, 2.919], [0.0, 0.0, 2.919], [1.573, 2.724, 2.919], [-4.711, 8.171, 4.818], [-3.143, 5.455, 4.811], [-1.569, 8.177, 4.82], [-1.579, 2.722, 4.799], [-0.001, 5.453, 4.805], [0.003, -0.005, 4.815], [1.57, 2.718, 4.806], [-6.287, 9.076, 5.387], [-4.711, 6.354, 5.409], [-3.141, 9.076, 5.406], [-3.147, 3.638, 5.384], [-1.569, 6.358, 5.397], [3.14, 3.632, 5.373], [-0.01, 3.632, 5.366], [-3.146, 3.651, 7.331], [-4.696, 6.368, 7.378], [-0.03, 3.63, 7.303], [3.138, 3.624, 7.319], [-6.286, 9.054, 7.346], [-3.152, 9.083, 7.382], [-1.553, 6.364, 7.353], [-3.112, 5.455, 8.053], [0.028, 5.433, 8.004], [-0.014, 0.015, 8.001], [-1.559, 8.176, 8.038], [1.539, 2.724, 7.953], [-1.595, 2.715, 8.002], [-4.719, 8.173, 8.058], [-2.999, 5.458, 9.95], [1.428, 2.805, 9.796], [-1.507, 8.111, 9.914], [0.047, 5.386, 9.879], [-1.7, 2.687, 9.876], [-0.077, 0.134, 10.112], [-1.406, 6.329, 10.538], [-4.726, 8.118, 10.203], [-0.151, 3.601, 10.523], [-3.132, 3.671, 10.614], [2.82, 3.715, 10.629], [-4.635, 6.078, 10.679], [-2.94, 9.047, 10.702], [1.58, 1.198, 10.745], [-4.631, 4.483, 12.019], [1.991, 2.522, 12.342], [-1.252, 3.766, 12.394], [-2.748, 9.159, 12.722], [-0.625, 0.399, 13.485], [-1.782, 7.089, 13.56], [-4.859, 8.439, 13.548], [-2.19, 5.821, 13.563], [0.84, 4.513, 13.503], [-0.195, 1.678, 13.517], [1.424, 5.713, 13.572], [-5.435, 7.247, 13.636], [-4.351, 9.9, 14.851], [-1.195, 8.523, 14.846], [0.338, 3.066, 14.795], [-2.781, 4.417, 14.783], [-6.717, 8.59, 15.009], [-3.576, 7.109, 15.014], [2.71, 4.398, 14.977], [-0.413, 5.805, 15.023], [-4.872, 8.533, 16.38], [-1.73, 7.175, 16.382], [-0.174, 1.724, 16.381], [1.426, 5.797, 16.359], [4.018, 3.064, 16.383], [-5.42, 7.165, 16.386], [0.885, 4.412, 16.36], [-2.262, 5.784, 16.383], [1.926, 2.396, 17.149], [-2.786, 9.207, 17.135], [-1.217, 3.749, 17.115], [-4.354, 5.114, 17.136], [-5.153, 7.848, 18.61], [-2.006, 6.483, 18.609], [-0.419, 1.022, 18.62], [1.155, 5.106, 18.572], [1.689, 1.701, 19.392], [-3.06, 8.532, 19.384], [-1.457, 3.058, 19.354], [0.098, 7.159, 19.35], [-2.535, 9.886, 19.394], [-4.118, 5.804, 19.357], [2.207, 3.06, 19.385], [-0.933, 4.422, 19.346], [-6.672, 8.498, 20.889], [-3.64, 7.194, 20.83], [2.69, 4.439, 20.826], [-0.357, 5.777, 20.775], [-4.349, 9.881, 20.91], [-1.222, 8.542, 20.85], [0.371, 3.07, 20.841], [-2.778, 4.431, 20.786]]}, "structure_relaxed_in_r2scan": {"lattice_angstrom": [[4.718, 2.724, 0.0], [-7.864, 8.172, 0.0], [-2.099, 2.44, 35.046]], "species": ["C", "C", "C", "C", "C", "C", "C", "C", "Sc", "Sc", "Sc", "Sc", "Sc", "Sc", "Sc", "Sc", "N", "N", "N", "N", "N", "Sc", "Ga", "Ga", "N", "N", "Ga", "N", "Ga", "N", "N", "Ga", "N", "N", "Ga", "Ga", "Al", "Al", "Al", "Al", "Al", "Al", "Al", "N", "N", "N", "N", "N", "N", "N", "Ga", "Ga", "Ga", "Ga", "Ga", "Ga", "Ga", "N", "N", "N", "N", "N", "N", "N", "Al", "Al", "Al", "Al", "Al", "Al", "Al", "N", "N", "N", "N", "N", "N", "N", "Ga", "Ga", "Ga", "Ga", "Ga", "Ga", "Ga", "N", "N", "N", "N", "N", "N", "N", "Al", "Al", "Al", "Al", "Al", "Al", "Al", "N", "N", "N", "N", "N", "N", "N", "Ga", "Ga", "Ga", "Ga", "Ga", "Ga", "Ga", "N", "N", "N", "N", "N", "N", "N", "Al", "Al", "Al", "Al", "Al", "Sc", "N", "Sc", "N", "N", "N", "N", "N", "N", "Sc", "Sc", "Sc", "Sc", "C", "C", "C", "C", "C", "C", "C", "C", "Co", "Co", "Co", "Co", "Sc", "Sc", "Sc", "Sc", "C", "C", "C", "C", "C", "C", "C", "C", "Sc", "Sc", "Sc", "Sc", "Sc", "Sc", "Sc", "Sc", "C", "C", "C", "C", "C", "C", "C", "C", "Co", "Co", "Co", "Co", "Sc", "Sc", "Sc", "Sc"], "cartesian_positions_angstrom": [[-1.967, 3.316, -12.827], [-0.449, 7.319, -12.68], [-7.279, 8.769, -12.804], [2.219, 4.687, -12.807], [-3.598, 8.697, -12.722], [-4.11, 7.349, -12.753], [-0.947, 5.962, -12.748], [1.153, 1.939, -12.819], [0.169, 3.896, -12.252], [-6.262, 6.824, -12.195], [3.233, 2.662, -12.033], [-3.13, 5.281, -11.786], [-3.79, 8.037, -10.445], [-2.024, 2.658, -10.608], [-0.468, 5.918, -10.48], [0.7, 1.408, -10.586], [-0.089, 3.648, -10.165], [-5.832, 8.203, -9.854], [3.474, 3.484, -10.094], [-3.415, 4.031, -9.974], [-2.145, 6.832, -9.829], [-5.998, 6.113, -9.587], [-0.012, 3.614, -8.173], [3.19, 3.558, -8.146], [1.575, 2.663, -7.48], [-1.614, 2.701, -7.477], [-3.195, 3.713, -8.05], [-0.042, 5.449, -7.432], [-1.678, 6.422, -7.918], [-3.062, 5.394, -7.133], [-1.553, 8.22, -7.207], [1.647, 0.74, -7.926], [4.712, 2.774, -7.239], [-4.685, 8.214, -7.06], [-3.241, 9.142, -7.937], [-4.571, 6.398, -7.584], [-4.708, 8.205, -5.235], [-3.11, 5.415, -5.281], [-1.572, 8.184, -5.335], [-1.587, 2.702, -5.506], [-0.007, 5.432, -5.468], [-0.012, 0.025, -5.371], [1.559, 2.718, -5.488], [-6.305, 9.107, -4.793], [-4.696, 6.354, -4.77], [-3.123, 9.11, -4.762], [-3.149, 3.59, -4.83], [-1.546, 6.357, -4.798], [3.112, 3.631, -4.85], [-0.02, 3.617, -4.893], [-6.291, 9.08, -2.846], [-4.718, 6.356, -2.846], [-3.145, 9.08, -2.846], [-3.145, 3.632, -2.846], [-1.573, 6.356, -2.846], [3.145, 3.632, -2.846], [0.0, 3.632, -2.846], [-4.718, 8.172, -2.178], [-3.145, 5.448, -2.178], [-1.573, 8.172, -2.178], [-1.573, 2.724, -2.178], [0.0, 5.448, -2.178], [0.0, 0.0, -2.178], [1.573, 2.724, -2.178], [-4.718, 8.172, -0.286], [-3.145, 5.448, -0.286], [-1.573, 8.172, -0.286], [-1.573, 2.724, -0.286], [0.0, 5.448, -0.286], [0.0, 0.0, -0.286], [1.573, 2.724, -0.286], [-6.291, 9.08, 0.286], [-4.718, 6.356, 0.286], [-3.145, 9.08, 0.286], [-3.145, 3.632, 0.286], [-1.573, 6.356, 0.286], [3.145, 3.632, 0.286], [0.0, 3.632, 0.286], [-6.291, 9.08, 2.252], [-4.718, 6.356, 2.252], [-3.145, 9.08, 2.252], [-3.145, 3.632, 2.252], [-1.573, 6.356, 2.252], [3.145, 3.632, 2.252], [0.0, 3.632, 2.252], [-4.718, 8.172, 2.919], [-3.145, 5.448, 2.919], [-1.573, 8.172, 2.919], [-1.573, 2.724, 2.919], [0.0, 5.448, 2.919], [0.0, 0.0, 2.919], [1.573, 2.724, 2.919], [-4.712, 8.172, 4.824], [-3.143, 5.455, 4.815], [-1.569, 8.177, 4.826], [-1.579, 2.722, 4.805], [-0.002, 5.453, 4.809], [0.002, -0.005, 4.821], [1.571, 2.717, 4.814], [-6.288, 9.075, 5.384], [-4.71, 6.355, 5.4], [-3.142, 9.078, 5.401], [-3.147, 3.639, 5.376], [-1.567, 6.358, 5.393], [3.142, 3.633, 5.37], [-0.009, 3.634, 5.359], [-3.147, 3.651, 7.331], [-4.694, 6.368, 7.378], [-0.029, 3.631, 7.304], [3.139, 3.624, 7.33], [-6.289, 9.054, 7.36], [-3.152, 9.088, 7.39], [-1.549, 6.362, 7.361], [-3.112, 5.454, 8.039], [0.033, 5.432, 7.995], [-0.016, 0.016, 8.015], [-1.557, 8.179, 8.019], [1.539, 2.725, 7.941], [-1.595, 2.72, 7.985], [-4.717, 8.17, 8.051], [-2.994, 5.453, 9.951], [1.428, 2.817, 9.791], [-1.499, 8.104, 9.903], [0.04, 5.384, 9.89], [-1.7, 2.702, 9.87], [-0.08, 0.137, 10.151], [-1.415, 6.334, 10.502], [-4.713, 8.105, 10.208], [-0.152, 3.598, 10.508], [-3.14, 3.671, 10.607], [2.822, 3.732, 10.595], [-4.632, 6.072, 10.66], [-2.93, 9.042, 10.684], [1.605, 1.194, 10.699], [-4.614, 4.497, 12.036], [1.99, 2.478, 12.345], [-1.242, 3.669, 12.434], [-2.753, 9.12, 12.722], [-0.633, 0.325, 13.424], [-1.79, 7.02, 13.489], [-4.851, 8.391, 13.507], [-2.207, 5.735, 13.49], [0.844, 4.419, 13.498], [-0.189, 1.632, 13.455], [1.397, 5.647, 13.538], [-5.435, 7.193, 13.58], [-4.402, 9.862, 14.846], [-1.124, 8.432, 14.787], [0.384, 2.967, 14.797], [-2.873, 4.379, 14.735], [-6.733, 8.496, 14.94], [-3.555, 7.075, 14.936], [2.728, 4.366, 14.924], [-0.454, 5.686, 14.958], [-4.883, 8.462, 16.358], [-1.739, 7.106, 16.339], [-0.166, 1.643, 16.355], [1.408, 5.719, 16.336], [4.021, 2.996, 16.352], [-5.403, 7.105, 16.357], [0.881, 4.35, 16.34], [-2.268, 5.719, 16.344], [1.927, 2.33, 17.124], [-2.778, 9.134, 17.094], [-1.227, 3.674, 17.083], [-4.358, 5.044, 17.094], [-5.149, 7.778, 18.59], [-2.009, 6.42, 18.568], [-0.421, 0.946, 18.597], [1.143, 5.042, 18.558], [1.674, 1.639, 19.365], [-3.052, 8.462, 19.344], [-1.479, 2.994, 19.316], [0.089, 7.093, 19.315], [-2.528, 9.817, 19.357], [-4.103, 5.728, 19.317], [2.2, 2.996, 19.36], [-0.949, 4.358, 19.307], [-6.717, 8.45, 20.868], [-3.593, 7.102, 20.794], [2.705, 4.352, 20.798], [-0.404, 5.731, 20.747], [-4.356, 9.773, 20.853], [-1.207, 8.483, 20.807], [0.352, 3.025, 20.782], [-2.788, 4.357, 20.748]]}}], "notes_on_the_results": {"notes": ["in cell 1 one or more of the contact's atoms have at least four N neighbours, as in their nitride, which the mixed layer's thickness can miss; the barrier is that of this reacted interface", "in cell 1 the two interfaces together hold much more N than the semiconductor's formula gives, as the search could add and remove atoms; a real contact with less N to draw on could have another barrier", "a negative interface energy may mean that the two crystals gain by reacting, or may come from where a free chemical potential was put in its range. The barrier is that of the arrangements found, and another search could give a different one", "the search could add or remove atoms at the chemical potentials given, as if from a reservoir, and the interface energy includes what that gained; had the two crystals been their only source, with pure elements left over or the alloy's proportions shifted, the same cells would give 1.53 J/m², or less if those elements reacted in turn"]}, "run_times": ["structure search with the learned potential PET-MAD, 4 runs (186 to 223 atoms): 1,420 to 2,068 s each on 16 vCPUs (AMD EPYC).", "r²SCAN relaxation in our DFT code (186 atoms): 995 s on 16 vCPUs (AMD EPYC).", "r²SCAN single point in our DFT code (186 atoms): 650 s on 16 vCPUs (AMD EPYC)."]}